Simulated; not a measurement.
{"formula": "TlHgUBr6", "space_group": "P-31c", "property": "Bader charges", "method": {"name": "r²SCAN+U (U = 1 eV on uranium), with Bader's analysis of the density", "program": "our DFT code", "known_error": "In our tests on over 100 crystals, our DFT code's and VASP's mean charges of an element differed by 0.01 e in the median, and by about 0.3 e at most, in perchlorates, where our DFT code's match a calculation with all the electrons."}, "notes": ["A Bader charge is not an oxidation state: in a salt it's usually smaller, and in an alloy it also counts how the atoms share the space.", "Our own script averages the atoms' charges, and gives any maximum of the density on a bond between two like atoms of a non-metal or metalloid to those atoms.", "The values leave out spin–orbit coupling.", "The remaining notes are on the crystal's structure and ground state.", "The ground state's moments on uranium are the spins alone, without the orbital moments that spin–orbit coupling brings. The real moments on uranium, and their order, may be quite different, or they may vanish.", "In our tests on UO₂, CeO₂ and CeF₃, the gap in r²SCAN+U was about 1 to 3 eV too narrow (against the measured gaps in Chen and Kaltsoyannis, J. Phys. Chem. C 126, 11426, 2022; Lukens et al., Chemical Science, 2023; and Itoh et al., Journal of Luminescence, 2009).", "With spin–orbit coupling a gap in r²SCAN+U is usually too narrow, so it needn't be nearer the real one than the gap without.", "r²SCAN+U can choose the wrong magnetic order, or give one to a crystal that really has none."], "caution": "The crystal's structure or ground state is in some doubt; see the notes after the results.", "values": {"mean_charges_e": {"Tl": 0.75, "Hg": 0.09, "U": 2.28, "Br": -0.52}, "mean_basin_volumes_Å3": {"Tl": 34.8, "Hg": 42.8, "U": 18.9, "Br": 41.0}}, "structure": {"cell": {"a": 8.147, "c": 13.284}, "sites": [["Tl", "2c", "1/3", "2/3", 0.25], ["Hg", "2b", 0, 0, 0], ["U", "2d", "2/3", "1/3", 0.25], ["Br", "12i", 0.0578, 0.3992, 0.6325]], "relaxed_in": "r²SCAN+U (U = 1 eV on uranium)", "starting_structure": "a calculated one from the Alexandria database"}, "ground_state": {"method": "r²SCAN+U", "program": "our DFT code", "energy_above_hull_meV_per_atom": 130, "magnetic_order": "antiferromagnetic"}, "notes_on_the_results": {"notes": ["The basins leave out 10% of the cell, where the density is under 0.001 electrons per bohr³.", "The remaining notes are on the crystal's structure and ground state.", "The ground state's band edges weren't searched for again with spin–orbit coupling, so its gap with that may be too wide."]}, "run_times": {"this_property": ["Our DFT code, r²SCAN+U single point with Bader charges (36 atoms, 54 k-points, spin-polarised): 2.1 min on 16 vCPUs (Intel Xeon)."]}}